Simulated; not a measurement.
{"formula": "NdTaO4", "space_group": "P2/c", "property": "lattice thermal conductivity", "of": {"temperature_K": 600}, "method": {"name": "the phonons' Boltzmann equation with three-phonon, four-phonon and isotope scattering, and wave-like tunnelling between branches, on forces from r²SCAN", "program": "Our DFT code, phono3py 4.13 and FourPhonon 1.3, with our own scripts for the force constants", "known_error": "In our test of r²SCAN near 300 K on 44 crystals that are bonded in three dimensions, it lay typically 13% above single crystals' measured values and 50% above polycrystals', and one in ten was off by a factor of 2."}, "notes": ["The crystal is taken as perfectly ordered, and any mixing of its elements on one kind of site, as in a solid solution, would usually lower the conductivity, and greatly if their masses differ widely.", "The conductivity is a mean over directions, for the perfect lattice as it is at 0 K, whether or not that survives to this temperature.", "The force constants were fitted to the forces in 118 randomly displaced supercells, with Born charges found by perturbation theory in our DFT code with r²SCAN.", "The strongest bonds set the cubic forces' share, which says little of a loosely held atom.", "The carriers' medians are weighted by the heat that each mode carries, and that of the free path needn't be the product of the other two. These medians follow whichever modes still carry the heat, so more scattering can raise them.", "Branches are counted from the lowest at each wavevector.", "The phonons' mesh has 729 wavevectors, and a listed mode's share of the heat is that of all its equivalent wavevectors together. The modes nearest Γ also stand for the longer waves that the mesh misses, so their shares, and those of the lowest frequencies, depend on the mesh.", "Tunnelling between branches is in the conductivity, and is left out of the shares of the heat and of the medians.", "The 4f levels of Nd, which scatter phonons and hold heat in a real crystal, are left out.", "Wavevectors q are in the reciprocal axes of the conventional cell.", "Our tests of these vibrations against measurement had no crystal with a partly filled 4f shell in the core.", "The values leave out spin–orbit coupling.", "The remaining notes are on the crystal's structure and ground state.", "Nd is calculated as trivalent, with its 4f electrons held in the core, so their moment and levels are left out. Its PAW file is pslibrary's, regenerated with an added f projector that was set by agreement with VASP.", "The gap in r²SCAN is usually too narrow, but the 4f levels that are left out, above all Pr's and Tb's, can really lie inside a wide gap, and make the real one narrower still.", "The ground state's values with spin–orbit coupling are our DFT code's without it, plus the changes that VASP finds in r²SCAN, since our DFT code can't add it with our PAW files that hold 4f electrons in the core."], "structure": {"cell": {"a": 5.249, "b": 5.609, "c": 5.436, "beta": 96.68}, "sites": [["Nd", "2e", 0, 0.2357, 0.25], ["Ta", "2f", 0.5, 0.6875, 0.25], ["O", "4g", 0.2574, 0.0935, 0.6107], ["O", "4g", 0.2752, 0.4384, 0.9903]], "relaxed_in": "r²SCAN", "starting_structure": "a calculated one from the Materials Project"}, "values": {"conductivity_W_per_m_K": 3.7, "conductivity_by_axis_W_per_m_K": {"a": 4.0, "b": 3.0, "c": 4.0}, "principal_conductivities_W_per_m_K": [3.0, 3.8, 4.2], "isotopically_pure_conductivity_W_per_m_K": 3.7, "conductivity_in_100_nm_grains_W_per_m_K": 2.9, "conductivity_by_axis_within_one_100_nm_grain_W_per_m_K": {"a": 3.1, "b": 2.4, "c": 3.2}, "frequency_below_which_heat_is_carried_in_100_nm_grains_cm-1": {"50%": 82, "90%": 418}, "percent_of_heat_by_the_lowest_three_branches_in_100_nm_grains": 62, "lattice_thermal_diffusivity_mm2_per_s": 1.3, "isochoric_heat_capacity_MJ_per_m3_K": 2.9, "heat_carriers": {"median_free_path_nm": 14, "median_speed_km_per_s": 2.8, "median_lifetime_ps": 4.5, "percent_of_heat_capacity_that_carries_half_the_heat": 1.1}, "frequency_below_which_heat_is_carried_cm-1": {"50%": 65, "90%": 356}, "percent_of_heat_by_frequency_cm-1": {"0 to 100": 69, "100 to 200": 16, "200 to 300": 3, "300 to 400": 3, "400 to 500": 3, "500 to 600": 2, "over 600": 4}, "percent_of_heat_by_branch": {"1": 20, "2": 26, "3": 24, "4": 3, "5": 3, "6": 2, "7 to 36": 22}, "modes_that_carry_the_most_heat": [{"branch": 3, "at": "q = (1/9, 0, 0)", "equivalent_wavevectors": 2, "frequency_cm-1": 43, "speed_km_per_s": 6.0, "lifetime_ps": 27, "percent_of_heat": 4.2}, {"branch": 3, "at": "q = (0, 0, 1/9)", "equivalent_wavevectors": 2, "frequency_cm-1": 41, "speed_km_per_s": 5.9, "lifetime_ps": 21, "percent_of_heat": 3.0}, {"branch": 2, "at": "q = (0, 1/9, 0)", "equivalent_wavevectors": 2, "frequency_cm-1": 21, "speed_km_per_s": 3.2, "lifetime_ps": 46, "percent_of_heat": 1.8}, {"branch": 3, "at": "q = (0, 1/9, 0)", "equivalent_wavevectors": 2, "frequency_cm-1": 32, "speed_km_per_s": 4.8, "lifetime_ps": 19, "percent_of_heat": 1.8}, {"branch": 3, "at": "q = (0, 1/9, 1/9)", "equivalent_wavevectors": 4, "frequency_cm-1": 52, "speed_km_per_s": 5.3, "lifetime_ps": 8.9, "percent_of_heat": 1.7}, {"branch": 1, "at": "q = (1/9, 1/9, 0)", "equivalent_wavevectors": 4, "frequency_cm-1": 27, "speed_km_per_s": 2.8, "lifetime_ps": 27, "percent_of_heat": 1.5}, {"branch": 1, "at": "q = (0, 1/9, 1/9)", "equivalent_wavevectors": 4, "frequency_cm-1": 27, "speed_km_per_s": 2.9, "lifetime_ps": 22, "percent_of_heat": 1.4}, {"branch": 2, "at": "q = (1/9, 1/9, 0)", "equivalent_wavevectors": 4, "frequency_cm-1": 30, "speed_km_per_s": 3.0, "lifetime_ps": 20, "percent_of_heat": 1.3}], "heat_capacity_weighted_anharmonic_linewidth_percent_of_frequency": 4.0, "cubic_forces_at_classical_thermal_displacements_percent_of_harmonic": 20, "four_phonon_percent_of_heat_carrying_phonons_scattering": 8, "tunnelling_percent_of_conductivity": 12}, "ground_state": {"method": "r²SCAN", "program": "our DFT code", "energy_above_hull_meV_per_atom": 0, "magnetic_order_without_4f_moments": "none"}, "notes_on_the_results": {"notes": ["The direction of the lowest principal value lies along b.", "The conductivity would be 8% higher without four-phonon scattering, and unchanged in the relaxation-time approximation.", "Our own correction for the longest sound waves, which phono3py's mesh samples poorly, gives 11% of the conductivity.", "The grains' walls are taken to scatter every phonon. The conductivity in grains includes 0.46 W/(m K) of tunnelling, which was calculated again with the walls' scattering added to the modes' widths. The values by axis within one grain include tunnelling.", "Tunnelling isn't calculated again for the mean values without four-phonon scattering and with one isotope of each element, but is held at 0.45 W/(m K).", "By the fitted force constants, the lowest optical mode at Γ is 107 cm⁻¹, with 58% of its kinetic energy on Ta and 37% on Nd; and the lowest mode of the waves that double the cell, at q = (0, 1/2, 0), is 70 cm⁻¹, with 51% of its kinetic energy on Ta and 42% on Nd. A mode can be low because its atoms are heavy, so these shares needn't show which atom is held most loosely.", "A separate calculation of its harmonic spectrum, by frozen waves, found no imaginary mode at its own wavevectors."]}, "run_times": {"this_property": ["Drawing of randomly displaced supercells: 2 s on 4 vCPUs (Intel Xeon).", "Our DFT code, r²SCAN single point, 82 runs: from 12 s (36 atoms, 6 k-points) to 35 s (48 atoms, 2×2×2 k-mesh) on 4 vCPUs (AMD EPYC), summing to 27 min.", "Our DFT code, r²SCAN single point, 40 runs: from 7 s (60 atoms, 6 k-points) to 18 s (60 atoms, 12 k-points) on 16 vCPUs (AMD EPYC), summing to 6.8 min.", "Our DFT code, r²SCAN DFPT permittivity and Born charges with their ground state (12 atoms, 60 k-points, 96-point k-mesh for the field's response in a reduced basis, 192-point k-mesh for the sum of the electric susceptibility): 97 s on 16 vCPUs (AMD EPYC).", "phono3py and FourPhonon, phonon Boltzmann transport with three-phonon scattering and randomly sampled four-phonon processes, after a fit of force constants to given forces (12 atoms, 729 three-phonon q-points): 6.5 min on 16 vCPUs (AMD EPYC).", "Together these used 5.8 vCPU-hours."]}}